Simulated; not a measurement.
{"formula": "CsMnSb", "space_group": "P4/nmm", "property": "refractive index and optical absorption", "method": {"name": "r²SCAN+rVV10 by independent particles, moved to HSE06's gap, without excitons, local fields, phonons or spin–orbit coupling", "program": "dft", "known_error": "We have no test on magnets, and in our tests on 54 other crystals with direct gaps over 1.2 eV, it missed the refractive index measured below the gap by 3% on average."}, "notes": ["In a magnet one shift for all transitions is crude, and those within an ion's own shell, which colour many such crystals, are missing. If p, d or f levels of Sb form a band edge, spin–orbit coupling mixes them, which can brighten a weak or forbidden transition, though not one that parity forbids, and can shrink the spread between polarisations.", "Spin–orbit coupling, which is left out, narrows the band gap by an estimated 0.10 eV, and may move the onsets by as much.", "The onsets share the error of HSE06's gap. We have no test on such magnets, and in our tests on 44 magnetic insulators of 3d metals HSE06 missed the measured gap by 0.7 eV on average.", "The remaining notes are on the crystal's structure and ground state.", "Without a U, the gap in r²SCAN+rVV10 of a compound with moments on an open d shell can be several times too narrow.", "With spin–orbit coupling a gap in r²SCAN+rVV10 is usually too narrow, so it needn't be nearer the real one than the gap without.", "r²SCAN+rVV10 can choose the wrong magnetic order, or give one to a crystal that really has none."], "caution": "Some of these results are doubtful; see the notes after them.", "values": {"refractive_index_at_long_wavelengths": 2.84, "electronic_permittivity": 8.08, "refractive_index_at_589_nm": 3.62, "refractive_index_at_589_nm_by_polarisation": {"across c": 3.79, "along c": 3.26}, "birefringence_at_long_wavelengths": 0.25, "birefringence_at_589_nm": 0.528, "abbe_number": null, "onset_of_direct_absorption_at_1_per_μm_eV": 1.65, "onset_above_band_gap_eV": 0.25, "onset_of_direct_absorption_at_10_per_μm_eV": 2.19, "direct_absorption_at_589_nm_per_μm": 5.2, "efficiency_of_an_ideal_solar_cell_0.5_μm_thick_by_direct_absorption_percent": 26.6}, "structure": {"origin_choice": 2, "cell": {"a": 4.726, "c": 8.914}, "sites": [["Cs", "2c", 0.25, 0.25, 0.358], ["Mn", "2a", 0.75, 0.25, 0], ["Sb", "2c", 0.25, 0.25, 0.8306]], "relaxed_in": "r²SCAN+rVV10", "starting_structure": "a calculated one from the Materials Project"}, "ground_state": {"method": "r²SCAN+rVV10", "program": "dft", "energy_above_hull_meV_per_atom": 0, "magnetic_order": "antiferromagnetic"}, "notes_on_the_results": {"notes": ["Every transition is moved up by 0.43 eV, which makes the least direct gap 1.41 eV, as in HSE06. That is also its band gap.", "The transition across r²SCAN+rVV10's least direct gap is weak: its Kane energy 2|p|²/m is 0.20 eV, as a mean over polarisations (0.30 across c and 0.00 along c). That is summed over the 2 transitions within about 0.03 eV of the lowest. The first transition at that point whose mean Kane energy is 1 eV or more lies 0.27 eV higher.", "Some polarisation reaches 1 per μm at 1.60 eV, and at 2.15 eV all of them do, a spread of 0.55 eV. By axis, it is first reached at 1.60 eV across c and 2.15 eV along c.", "Up to 8 eV, the mean ε₂, smoothed by 0.1 eV, has peaks of 10 at 3.3 eV, 8.8 at 4.1 eV and 8.9 at 4.7 eV.", "Light of 589 nm lies above the direct gap, so the index there is the real part of a complex one, which we haven't tested and which can change fast with the wavelength. The mean index rises by 0.1664 from 656 to 486 nm, for an Abbe number of 15.8, which doesn't count, since the crystal absorbs at or near those wavelengths.", "Sunlight (AM1.5G) offers 32.6 mA/cm² above the band gap of 1.41 eV, of which a film 500 nm thick on a mirror, with no reflection at its front, absorbs 26.2. With only the radiative loss of a perfect absorber with that gap, a film's efficiency would be 26.6%."]}, "run_times": {"this_property": ["HSE06 single point with band energies (12 atoms, 18 k-points, bands at 4 k-points, spin-polarised): 35 s on 16 vCPUs (AMD EPYC).", "HSE06 single point (12 atoms, 18 k-points, spin-polarised): 26 s on 16 vCPUs (AMD EPYC).", "r²SCAN+rVV10 single point with independent-particle optics (12 atoms, 128 k-points, 167 bands, k·p interpolation between the k-points, spin-polarised): 75 s on 16 vCPUs (AMD EPYC).", "r²SCAN+rVV10 single point with independent-particle optics (12 atoms, 128 k-points, 1 k-point for the optics, 41 empty bands, spin-polarised): 33 s on 16 vCPUs (AMD EPYC).", "Together these used 45 vCPU-minutes."]}}